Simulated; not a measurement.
{"formula": "GaV4Se8", "space_group": "C222_1", "property": "relaxed structure and ground state", "method": {"name": "HSEsol", "program": "dft", "in_general": "The crystal is relaxed with density functional theory in a plane-wave PAW code, using HSEsol, a hybrid of PBEsol with a quarter of exact exchange at short range, with spin. DFT starts from a learned potential's guess (PET-MAD or PET-OMat) where that lies near the starting structure, and from the starting structure too where the guess goes far. A few collinear magnetic orders are tried wherever a moment survives, and the relaxation keeps the starting symmetry unless such an order lowers it. All this is at 0 K, for perfectly ordered crystals, without zero-point energy, spin–orbit coupling, a Hubbard U or long-range dispersion forces. Here r²SCAN relaxes each crystal first and searches its magnetic orders. HSEsol then relaxes it again on a coarser k-mesh, and its energy is corrected to the usual mesh by the change that r²SCAN shows between the two. In HSE06, where we tested it, that leaves an error of about 2 meV per atom in an insulator, and up to 20 in a metal. Where both functionals give a crystal no moments and a gap of over 0.15 eV, and r²SCAN shows that the coarser mesh displaces its structure, that is corrected in the same way.", "caveats": ["HSEsol keeps HSE06's screening length, which HSE06's authors chose partly by its agreement with 13 solids' measured band gaps, and this crystal may have been among them."]}, "caution": "Some of these results are doubtful; see the notes after them.", "structure": {"cell": {"a": 10.076, "b": 10.242, "c": 10.239}, "sites": [["Ga", "4a", 0.2456, 0, 0], ["V", "8c", 0.1431, 0.395, 0.1072], ["V", "8c", 0.1479, 0.1183, 0.3842], ["Se", "8c", 0.1128, 0.1416, 0.1338], ["Se", "8c", 0.1156, 0.3694, 0.3613], ["Se", "8c", 0.1162, 0.3692, 0.872], ["Se", "8c", 0.1192, 0.12, 0.6229]], "relaxed_in": "HSEsol", "starting_structure": "a measured one from the Crystallography Open Database", "before_relaxation": {"space_group": "F-43m", "cell": {"a": 10.135}, "sites": [["Ga", "4a", 0, 0, 0], ["V", "16e", 0.3966, 0.3966, 0.3966], ["Se", "16e", 0.1363, 0.1363, 0.1363], ["Se", "16e", 0.6322, 0.6322, 0.6322]]}}, "values": {"volume_Å3_per_atom": 20.32, "density_g_per_cm3": 5.69, "formation_energy_eV_per_atom": -1.034, "band_gap_eV": 0.71, "least_direct_gap_eV": 0.71, "magnetic_order": "ferromagnetic", "net_spin_moment_μB_per_formula_unit": 7.0, "largest_atomic_spin_moment_μB": 1.75}, "measured": ["Measured at an unlisted temperature, in space group F-43m: a = 10.135 Å (Haeuseler et al., International Journal of Inorganic Materials 3, 409, 2001; COD 1526225). The relaxed volume is 1.5% larger. The relaxed crystal is less symmetric than the measured one: its cell's shape differs by strains of up to 1.1%, and its atoms are displaced by up to 0.20 Å. The measured crystal has half as many atoms in its primitive cell."], "notes_on_the_results": {"notes": ["Relaxed GaV₄Se₈: space group C222_1, 26 atoms in the primitive cell, 20.32 Å³ per atom, 5.69 g/cm³", "The crystal began in space group F-43m with 13 atoms in the primitive cell, and lost some of that symmetry.", "Neighbours: Ga has 4 Se at 2.40 Å [GaSe₄ tetrahedron]. V1 has 6 Se at 2.41 to 2.64 Å and 3 V (1 at 3.07 and 2 at 3.11 Å) [VSe₆ octahedron, angles 76 to 100°]. V2 has 6 Se at 2.38 to 2.64 Å and 2 V at 3.11 Å [VSe₆ octahedron, uneven bonds, angles 77 to 100°]. Se1 and Se2 have 1 Ga at 2.40 Å and 3 V at 2.60 to 2.64 Å. Se3 and Se4 have 3 V at 2.38 to 2.46 Å.", "Formation energy: −1.034 eV per atom, from α-Ga (space group Cmce), bcc V (space group Im-3m, ferromagnetic in the lowest state that our search found in HSEsol, unlike the real metal) and trigonal Se (space group P3_121).", "Magnetism: ferromagnetic, with a net moment of 7.00 μB per formula unit (μ₀M = 0.309 T). The moments within atomic spheres, whose radii are about 0.4 of each atom's shortest bond and so grow with it, are V1 1.69, V2 1.75, Se1 −0.09, Se2 −0.08, Se4 −0.16, Se3 −0.17 μB. r²SCAN's lowest order has no gap, so the orders were also searched in r²SCAN with a U, and its best with opposed spins was then relaxed in HSEsol too. In HSEsol that lies 11.3 meV per V above parallel spins. In r²SCAN itself, the best order with opposed spins lies 11.3 meV per V above parallel spins. The parallel state has little or no gap there.", "HSEsol began from r²SCAN's result, and ran on a coarser k-mesh. r²SCAN makes this crystal a metal, unlike HSEsol, so it can't correct the energy for that mesh, which may leave it off by a few meV per atom.", "r²SCAN had relaxed the crystal to 20.42 Å³ per atom.", "Band gap (HSEsol): 0.71 eV, direct, at Γ. Both edges belong to the minority spin. On this structure r²SCAN has no gap."]}, "run_times": {"this_calculation": ["r²SCAN single point, 9 runs: from 12 s (13 atoms, 32 k-points, spin-polarised) to 44 s (26 atoms, 16 k-points, spin-polarised) on 4 vCPUs (AMD EPYC), summing to 3.9 min.", "r²SCAN single point, 11 runs (spin-polarised): from 14 s (26 atoms, 16 k-points) to 2.5 min (26 atoms, 192 k-points) on 16 vCPUs, summing to 9.1 min.", "r²SCAN relaxation, 3 runs (spin-polarised): from 16 s (13 atoms, 6×6×6 k-mesh, 6 steps) to 95 s (26 atoms, 72 k-points, 10 steps) on 16 vCPUs (AMD EPYC), summing to 2.5 min.", "r²SCAN single point (13 atoms, 5×5×5 k-mesh, spin-polarised, light settings): 49 s on 4 vCPUs (AMD EPYC).", "r²SCAN+U single point, 3 runs (13 atoms, 4×4×4 k-mesh): from 7 s (light settings) to 2.2 min (spin-polarised) on 4 vCPUs (AMD EPYC), summing to 2.8 min.", "r²SCAN+U search for the lowest filling of the orbitals, 2 runs (spin-polarised, light settings): 27 s (26 atoms, 4 k-points) and 88 s (13 atoms, 2×2×2 k-mesh) on 4 vCPUs (AMD EPYC).", "r²SCAN+U single point, 12 runs (spin-polarised): from 21 s (13 atoms, 4×4×4 k-mesh, light settings) to 55 s (13 atoms, 4×4×4 k-mesh) on 4 vCPUs (AMD EPYC), summing to 7.7 min.", "r²SCAN+U single point, 2 runs (26 atoms, spin-polarised): 50 s (108 k-points) and 2.6 min (32 k-points, light settings) on 16 vCPUs (AMD EPYC).", "HSEsol single point, 2 runs (13 atoms, 32 k-points, spin-polarised): 80 to 92 s each on 16 vCPUs (AMD EPYC).", "HSEsol single point, 6 runs (26 atoms, 16 k-points, spin-polarised): 5.4 to 18 min each on 32 vCPUs, summing to 55 min.", "PBEsol+U single point, 11 runs (spin-polarised): from 7 s (13 atoms, 2×2×2 k-mesh) to 7.8 min (26 atoms, 4 k-points) on 4 vCPUs (AMD EPYC), summing to 16 min.", "PBEsol+U single point (26 atoms, 4 k-points, spin-polarised): 2.4 min on 16 vCPUs (Intel Xeon).", "PBEsol+U search for the lowest filling of the orbitals, 5 runs (spin-polarised, light settings): from 70 s (13 atoms, 2×2×2 k-mesh) to 20 min (26 atoms, 4 k-points) on 4 vCPUs, summing to 57 min.", "PBEsol+U single point, 21 runs (spin-polarised): from 6 s (13 atoms, 2×2×2 k-mesh) to 52 s (26 atoms, 4 k-points) on 4 vCPUs, summing to 9.5 min.", "PBEsol+U single point, with its SCF unconverged (26 atoms, 4 k-points, spin-polarised): 2.0 min on 4 vCPUs (AMD EPYC).", "HSEsol relaxation, 3 runs (26 atoms, 16 k-points, spin-polarised): from 28 min (4 steps) to 2.6 h (13 steps) on 32 vCPUs (AMD EPYC), summing to 3.8 h.", "HSEsol relaxation (13 atoms, 32 k-points, spin-polarised, 6 steps): 5.2 min on 16 vCPUs (AMD EPYC).", "r²SCAN single point with band energies, 3 runs (26 atoms, 192 k-points, spin-polarised): from 1.7 min (bands at 14 k-points) to 3.1 min (bands at 149 k-points) on 16 vCPUs (AMD EPYC), summing to 7.0 min.", "HSEsol single point with band energies, 3 runs (26 atoms, 30 k-points, spin-polarised): from 21 min (bands at 5 k-points) to 27 min (bands at 4 k-points) on 32 vCPUs, summing to 69 min.", "Together these used 202 vCPU-hours."]}}